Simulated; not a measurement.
{"formula": "CsOsF6", "space_group": "R-3m", "property": "Bader charges", "method": {"name": "r²SCAN, with Bader's analysis of the density", "program": "our DFT code", "known_error": "In our tests on over 100 crystals, our DFT code's and VASP's mean charges of an element differed by 0.01 e in the median, and by about 0.3 e at most, in perchlorates, where our DFT code's match a calculation with all the electrons."}, "notes": ["A Bader charge is not an oxidation state: in a salt it's usually smaller, and in an alloy it also counts how the atoms share the space.", "Our own script averages the atoms' charges, and gives any maximum of the density on a bond between two like atoms of a non-metal or metalloid to those atoms.", "The values leave out spin–orbit coupling.", "The remaining notes are on the crystal's structure and ground state.", "With spin–orbit coupling a gap in r²SCAN is usually too narrow, so it needn't be nearer the real one than the gap without.", "The magnetic orders were compared without spin–orbit coupling, which is strong on Os, and can change which is lowest.", "r²SCAN can choose the wrong magnetic order, or give one to a crystal that really has none."], "caution": "The crystal's structure or ground state is in some doubt; see the notes after the results.", "values": {"mean_charges_e": {"Cs": 0.97, "Os": 2.76, "F": -0.62}, "mean_basin_volumes_Å3": {"Cs": 35.4, "Os": 10.5, "F": 17.0}}, "structure": {"cell": {"a": 8.017, "c": 8.016}, "sites": [["Cs", "3a", 0, 0, 0], ["Os", "3b", 0, 0, 0.5], ["F", "18h", 0.11, 0.89, 0.6388]], "relaxed_in": "r²SCAN", "starting_structure": "a calculated one from the Alexandria database"}, "ground_state": {"method": "r²SCAN", "program": "our DFT code", "energy_above_hull_meV_per_atom": 0, "magnetic_order": "antiferromagnetic"}, "notes_on_the_results": {"notes": ["The remaining notes are on the crystal's structure and ground state.", "Without a U, the gap in r²SCAN of a compound with moments on an open d shell can be several times too narrow."]}, "run_times": {"this_property": ["Our DFT code, r²SCAN single point with Bader charges (16 atoms, 175 k-points, spin-polarised): 15 s on 16 vCPUs (Intel Xeon)."]}}